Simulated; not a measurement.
{"formula": "C8H18N2O4", "space_group": "C2/m", "property": "effective masses", "method": {"name": "r²SCAN+rVV10 without spin–orbit coupling or phonons, as the bare bands' conductivity masses, averaged over each edge's carriers at 300 K", "program": "The DFT code and BoltzTraP2 26.3.1"}, "notes": ["A carrier's mass is the harmonic mean over directions.", "The distance to the next band is the least at one k-point, among the states within 0.1 eV of the edge.", "Values are capped at 50 mₑ. A heavier mass is only rough, and the interpolation's noise can make it far too light.", "Coordinates of k are in the reciprocal axes of the conventional cell.", "The remaining notes are on the crystal's structure and ground state.", "In a crystal of molecules, the gap in r²SCAN+rVV10 was typically 35 to 45% narrower than by G₀W₀ in our tests."], "caution": "Some of these results are doubtful; see the notes after them.", "values": {"electron_mass_mₑ": 2.5, "electron_masses_by_direction_mₑ": {"at 5° from c": 1.2, "along b": 3.2, "at 5° from the normal to the bc plane": 16}, "electron_density_of_states_mass_mₑ": 4.4, "effective_density_of_conduction_states_at_300_K_per_cm3": 2.3e+20, "conduction_bottom_at": "near k = (0.36, 0, 0.05)", "distance_to_the_next_conduction_band_eV": 0.18, "hole_mass_mₑ": 5.6, "hole_masses_by_direction_mₑ": {"along c": 2.0, "normal to the bc plane": 39, "along b": "over 50"}, "hole_density_of_states_mass_mₑ": 11, "effective_density_of_valence_states_at_300_K_per_cm3": 8.6e+20, "valence_top_at": "zone-boundary point k = (0.5, 0.5, −0.5)", "distance_to_the_next_valence_band_eV": 0.07}, "structure": {"cell": {"a": 13.381, "b": 6.762, "c": 5.705, "beta": 102.02}, "sites": [["C", "4i", 0.1715, 0, 0.0521], ["C", "4i", 0.2524, 0, 0.9018], ["C", "8j", 0.0464, 0.3187, 0.4435], ["H", "4i", 0.0947, 0, 0.9407], ["H", "4i", 0.327, 0, 0.5646], ["H", "4i", 0.367, 0, 0.2949], ["H", "8j", 0.0242, 0.3181, 0.2479], ["H", "8j", 0.095, 0.1914, 0.5044], ["H", "8j", 0.1812, 0.1301, 0.1677], ["O", "4i", 0.2244, 0, 0.6763], ["O", "4i", 0.3451, 0, 0.0092], ["N", "4i", 0.3923, 0, 0.4853]], "relaxed_in": "r²SCAN+rVV10", "starting_structure": "a measured one from the Crystallography Open Database"}, "ground_state": {"method": "r²SCAN+rVV10", "program": "dft", "energy_above_hull_meV_per_atom": 95, "magnetic_order": "none"}, "notes_on_the_results": {"notes": ["Holes, whose edge lies at the zone-boundary point k = (0.5, 0.5, −0.5): 2.04 mₑ along c, 39.0 normal to the bc plane and 62 along b, with a harmonic mean of 5.64. Their density-of-states mass, with all bands and valleys, is 10.6 mₑ. At the edge's own wavevector, the next band lies 0.20 eV lower. Among the states within 0.1 eV of the edge, that vertical distance falls to about 0.07 eV.", "The remaining notes are on the crystal's structure and ground state.", "Its volume ends 6% smaller than in the measured structure from which it began. The calculation leaves out thermal and zero-point expansion."], "on_the_method": {"known_error": "We have no test on crystals of molecules or on bands as narrow as its holes', whose masses depend strongly on the functional, and whose real carriers often hop as small polarons."}}, "run_times": {"this_property": ["r²SCAN+rVV10 single point with band energies, 6 runs (32 atoms, 48 k-points): from 7 s (bands at 1 k-point) to 49 s (bands at 320 k-points) on 16 vCPUs (Intel Xeon), summing to 2.2 min.", "BoltzTraP2, band interpolation and Boltzmann transport (32 atoms, 6 bands, 549 irreducible k-points): 7 s on 4 vCPUs (Intel Xeon).", "Together these used 36 vCPU-minutes."]}}